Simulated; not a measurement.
{"series": "Ta on Si's site in Si, at each charge, as a scatterer of heat", "what_changes": "the charge", "about": "These values are gathered from the members' own records, and the series may have further members that aren't given here. A pair of members is compared in the methods that have both. The methods disagree on it if two put it in opposite orders, each by more than any stated margin, and it's otherwise too close to tell if one is within that margin. Signs are counted likewise. A percentage is null where the mean size is within the margin. Agreement between methods doesn't show that they're right.", "quantities": [{"quantity": "the thermal resistivity that 1e20 defects per cm³ add at 300 K, in m K/kW", "methods_and_checks": ["Each value is from VASP's force constants in that method, our T-matrix for one defect, and phono3py's Boltzmann equation, with our own sum over the three lowest branches. HSE06 and PBEsol take part of their force constants from r²SCAN, so the three aren't independent. Scattering by free carriers is left out, and for dopants that give them the measured added resistivity is typically four times r²SCAN's. For other impurities r²SCAN's is typically off by a factor of 1.6, either way. Both missed our pass mark of 1.5. Defects nearly always lower the conductivity, so the tally of signs says little here."], "members": [{"member": "a charge of +1", "note": "In r²SCAN the guest has moved 0.8 Å off the site of the Si that it replaces, so it isn't a plain substitution.", "r²SCAN": 17.2, "HSE06": 16.7, "PBEsol": 19.3}, {"member": "a charge of 0", "note": "It's rough in r²SCAN and HSE06, for a reason that its own record gives.", "r²SCAN": 18.9, "HSE06": 16.8}, {"member": "a charge of −1", "r²SCAN": 13.8, "HSE06": 13.7, "PBEsol": 16.2}], "agreement": {"all methods": {"on_each_member's_sign": {"agree": 3, "disagree": 0}, "on_each_pair's_order": {"agree": 3, "disagree": 0}}, "HSE06 against r²SCAN": {"on_each_member's_sign": {"agree": 3, "disagree": 0}, "on_each_pair's_order": {"agree": 3, "disagree": 0}, "mean_difference": -0.9, "mean_absolute_difference_as_percent_of_the_mean_size": 5.4, "mean_absolute_difference_in_changes_between_members_as_percent_of_their_mean_size": 39.2}, "PBEsol against r²SCAN": {"on_each_member's_sign": {"agree": 2, "disagree": 0}, "on_each_pair's_order": {"agree": 1, "disagree": 0}, "mean_difference": 2.25, "mean_absolute_difference_as_percent_of_the_mean_size": 14.5, "mean_absolute_difference_in_changes_between_members_as_percent_of_their_mean_size": 8.8}}}, {"quantity": "the fall in the conductivity, as a mean over directions, at 300 K with 1e20 defects per cm³, in per cent", "methods_and_checks": ["Each value is from VASP's force constants in that method, our T-matrix for one defect, and phono3py's Boltzmann equation, with our own sum over the three lowest branches. HSE06 and PBEsol take part of their force constants from r²SCAN, so the three aren't independent. Scattering by free carriers is left out, and for dopants that give them the measured added resistivity is typically four times r²SCAN's. For other impurities r²SCAN's is typically off by a factor of 1.6, either way. Both missed our pass mark of 1.5. Defects nearly always lower the conductivity, so the tally of signs says little here."], "members": [{"member": "a charge of +1", "note": "In r²SCAN the guest has moved 0.8 Å off the site of the Si that it replaces, so it isn't a plain substitution.", "r²SCAN": 73.2, "HSE06": 73.6, "PBEsol": 71.0}, {"member": "a charge of 0", "note": "It's rough in r²SCAN and HSE06, for a reason that its own record gives.", "r²SCAN": 75.0, "HSE06": 73.8}, {"member": "a charge of −1", "r²SCAN": 68.7, "HSE06": 69.6, "PBEsol": 67.4}], "agreement": {"margin": 1.0, "all methods": {"on_each_member's_sign": {"agree": 3, "disagree": 0}, "on_each_pair's_order": {"agree": 2, "disagree": 0, "too_close_to_tell": 1}}, "HSE06 against r²SCAN": {"on_each_member's_sign": {"agree": 3, "disagree": 0}, "on_each_pair's_order": {"agree": 2, "disagree": 0, "too_close_to_tell": 1}, "mean_difference": 0.0333, "mean_absolute_difference_as_percent_of_the_mean_size": 1.2, "mean_absolute_difference_in_changes_between_members_as_percent_of_their_mean_size": 33.3}, "PBEsol against r²SCAN": {"on_each_member's_sign": {"agree": 2, "disagree": 0}, "on_each_pair's_order": {"agree": 1, "disagree": 0}, "mean_difference": -1.75, "mean_absolute_difference_as_percent_of_the_mean_size": 2.5, "mean_absolute_difference_in_changes_between_members_as_percent_of_their_mean_size": 20.0}}}, {"quantity": "the guest's mean stiffness against being moved alone, as a change in per cent from that of the atom that it replaces", "methods_and_checks": ["Each value is from VASP's force constants in that method, our T-matrix for one defect, and phono3py's Boltzmann equation, with our own sum over the three lowest branches. HSE06 and PBEsol take part of their force constants from r²SCAN, so the three aren't independent. Scattering by free carriers is left out, and for dopants that give them the measured added resistivity is typically four times r²SCAN's. For other impurities r²SCAN's is typically off by a factor of 1.6, either way. Both missed our pass mark of 1.5."], "members": [{"member": "a charge of +1", "note": "In r²SCAN the guest has moved 0.8 Å off the site of the Si that it replaces, so it isn't a plain substitution.", "r²SCAN": 10.0, "HSE06": 9.0, "PBEsol": 11.0}, {"member": "a charge of 0", "note": "It's rough in r²SCAN and HSE06, for a reason that its own record gives.", "r²SCAN": 5.0, "HSE06": 4.0}, {"member": "a charge of −1", "r²SCAN": 13.0, "HSE06": 10.0, "PBEsol": 13.0}], "agreement": {"margin": 2.0, "all methods": {"on_each_member's_sign": {"agree": 3, "disagree": 0}, "on_each_pair's_order": {"agree": 2, "disagree": 0, "too_close_to_tell": 1}}, "HSE06 against r²SCAN": {"on_each_member's_sign": {"agree": 3, "disagree": 0}, "on_each_pair's_order": {"agree": 2, "disagree": 0, "too_close_to_tell": 1}, "mean_difference": -1.67, "mean_absolute_difference_as_percent_of_the_mean_size": 17.9, "mean_absolute_difference_in_changes_between_members_as_percent_of_their_mean_size": 25.0}, "PBEsol against r²SCAN": {"on_each_member's_sign": {"agree": 2, "disagree": 0}, "on_each_pair's_order": {"agree": 0, "disagree": 0, "too_close_to_tell": 1}, "mean_difference": 0.5, "mean_absolute_difference_as_percent_of_the_mean_size": 4.3, "mean_absolute_difference_in_changes_between_members_as_percent_of_their_mean_size": 33.3}}}]}